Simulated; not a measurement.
{"formula": "CaNi3(CO3)4", "space_group": "R32", "property": "band gap", "method": {"name": "HSE06, without phonons or spin–orbit coupling", "program": "dft", "known_error": "In our tests on 44 magnetic insulators of 3d metals, HSE06 missed the measured gap, mostly an edge of absorption, by 0.7 eV on average, and was usually too wide."}, "notes": ["The least direct gap is taken within one spin.", "Excitations within a partly filled d shell can absorb light far below this gap.", "Coordinates of k are in the reciprocal axes of the conventional cell.", "The remaining notes are on the crystal's structure and ground state.", "r²SCAN+U can choose the wrong magnetic order, or give one to a crystal that really has none."], "caution": "The crystal's structure or ground state is in some doubt; see the notes after the results.", "values": {"band_gap_eV": 5.06, "gap_type": "between opposite spins", "valence_top_at": "zone-boundary point k = (0.5, 0.5, 0)", "conduction_bottom_at": "zone-boundary point k = (0, 1, 0.5)", "least_direct_gap_eV": 5.24, "least_direct_gap_at": "zone-boundary point k = (0.5, 0.5, 0)", "sizes_of_the_largest_moments_within_atomic_spheres_μB": {"Ni": 1.74}}, "structure": {"cell": {"a": 9.466, "c": 7.713}, "sites": [["Ca", "3a", 0, 0, 0], ["Ni", "9d", 0.5435, 0, 0], ["C", "3b", 0, 0, 0.5], ["C", "9e", 0.4547, 0, 0.5], ["O", "9e", 0.5913, 0, 0.5], ["O", "9e", 0.8643, 0, 0.5], ["O", "18f", 0.0109, 0.2078, 0.1823]], "relaxed_in": "r²SCAN+U (U = 2.4 eV on Ni)", "starting_structure": "a calculated one from the Open Quantum Materials Database"}, "ground_state": {"method": "r²SCAN+U", "program": "dft", "energy_above_hull_meV_per_atom": 22, "band_gap_eV": 3.76, "magnetic_order": "ferrimagnetic", "kind_of_order_is_decided_in_this_method": false}, "notes_on_the_results": {"notes": ["The valence top is in the majority spin, and the conduction bottom in the other.", "The remaining notes are on the crystal's structure and ground state.", "The magnetic order is undecided, since the lowest states are too close to rank with confidence.", "The gap depends on the order: in r²SCAN+U and on the same k-points, another state, with opposed spins and no net moment, has a gap that is 0.20 eV wider."]}, "run_times": {"this_property": ["HSE06 single point with band energies (20 atoms, 3×3×3 k-mesh, bands at 5 k-points, spin-polarised): 35 s on 16 vCPUs (AMD EPYC)."]}}